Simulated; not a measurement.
{"defect": "N in place of O", "place": "1.3 Å from the electrode's outer plane at interface 1", "stack": "amorphous HfO₂ between TiN(111) electrodes with 5.2 more O per nm²", "series": ["N in place of O, in a stack of amorphous HfO₂ between TiN(111) electrodes with 5.2 more O per nm², by its depth", "Impurities in place of O at interface 1, in a stack of amorphous HfO₂ between TiN(111) electrodes with 5.2 more O per nm², by the element", "N in place of O at the interface, for amorphous HfO₂ between electrodes, by the electrode"], "model": "The clean cell has 276 atoms and an area of 116 Å², with sides of 10.8 and 10.8 Å. It repeats the electrode and the oxide with no vacuum, so it's a shorted capacitor with two interfaces, whose outer planes of metal are 18.9 Å apart. The electrode is 7 atomic planes of rock-salt TiN(111), ending in Ti. It has r²SCAN's lattice. The oxide has 6 O atoms beyond its formula for each interface. So thin a glass lies partly in layers along the electrodes. The Ti-ended electrode has taken more than the further oxygen, and has left three or four neutral O vacancies through the film, so this oxide is reduced, and most of its inner sites lie near one. The learned potential PET-MAD melted the oxide and cooled it over 19 ps to its bulk's density, with springs that kept the electrode whole and the layers from mixing. r²SCAN took one such stack, tried 56 local disturbances on it (none of the last round lowered it by over 0.06 eV), and relaxed its atoms and period. It is one model, and a real interface has many structures. A barrier comes from a straight line through the oxide's inner potentials, extended towards the metal, though in a glass they can bend. ", "method": "Plane-wave PAW DFT, with waves that fade out about a cutoff of 510 eV and end at 561, a shifted 2×2×1 k-mesh and 0.2 eV of Gaussian smearing, extrapolated to none. The meta-GGA r²SCAN relaxed all the atoms. The screened hybrid HSE06, the meta-GGA LAK and the GGA PBEsol are single points on its structures. Each functional's last run had a search for lower electronic states, and a free spin unless a note says otherwise. A hybrid gives the oxide the widest gap of these, and is the least suited to the metal. The learned potential PET-MAD relaxed 15 starts at this site. r²SCAN relaxed 3 of the resulting forms. Before r²SCAN's lowest form was chosen, another learned potential relaxed 64 distortions of the best so far, and r²SCAN relaxed 1 of the new forms that it gave. The lattice is the clean stack's. Every formation energy includes r²SCAN's step to a 4×4×1 mesh, which is −0.01 eV. The oxide's band edges are its bulk's in the same functional, lined up by the potential at its inner atoms. A glass's lie in the tails of its bands. The cell is neutral, so any charge on the defect comes from the electrodes, whose Fermi level sets it. Every value is for this cell's 8.6 × 10¹³ defects per cm², with no correction to a lone defect. Inside the oxide that density favours smaller charges, lowers a positive defect's levels and raises a negative one's. No value has vibrations or temperature.", "known_errors": "Against 10 measured barriers for electrons, in stacks with stoichiometric interfaces, HSE06 was 1.34 eV off on average (42% of their size), mostly too low. That failed our check, as it did no better between like cases than predicting no change. Against 8 measured barriers for electrons, in stacks with oxidised interfaces, HSE06 was 0.80 eV off on average (25% of their size), mostly too low. That failed our check, as it did no better between like cases than predicting no change. A defect's shift of the barrier had the measured sign in 9 of 9 cases in HSE06, as a median over sites, though 7 of those medians were under 0.1 eV. No formation energy or size of a shift was checked. Where this model's barriers differ from a real gate's, a defect inside the oxide can take another charge there, and its energy differs by about its charge times that. In r²SCAN, doubling the cell's area (at one k-point) lowered the formation energies of charged defects inside the oxide by 0.07 to 0.21 eV in HfO₂ (four cases, averaging 3.5% of their mean size) and by 0.4 to 0.5 eV in SiO₂ (three, 23%). It moved two in amorphous Al₂O₃ by −0.1 and +0.7 eV, the second of which had rebuilt the small cell's glass, and two at an interface by up to 0.06 eV. A harder search, from other random starts, agreed within 0.02 eV in 22 of 23 sampled cases, and lowered one O vacancy in a glass by 1.4 eV (23%). Both used only PET-MAD. Further starts from another learned potential lowered 5 of 50 cases by over 0.1 eV, by a median of 0.4 eV (19%) and up to 4.8, and the method says whether this case had those. No search annealed, so a lower form can still be missed, above all in a glass.", "notes": ["In r²SCAN the bonding also changed over 5 Å from the defect (14 bonds), which is particular to this model, and the bands' shifts include that dipole. Atoms there moved by up to 1.4 Å, so in another cell the energy could differ by half an eV or more.", "The barrier's shift is this form's, and not the defect's in general. In r²SCAN another form, in which no atom has left its site, is 1.80 eV higher, and at this cell's density shifts it by +0.12 eV instead of +0.28.", "In PBEsol the oxide's inner atoms hold a little charge at the Fermi level, in the tails of the electrode's states or in states of their own.", "The clean oxide has filled states of its own in its gap, 0.7 and 1.3 eV under the Fermi level in r²SCAN.", "With a free spin HSE06 makes a false magnet of this electrode (0.12 μB on its average atom), so its values here have no spin.", "In LAK the program warned that some Bader basins are unstable, as they can be in a metal, so those atoms' charges are less sure."], "conventions": "A formation energy exchanges atoms with N₂ molecules and O₂ molecules. Edges and peaks count from the Fermi level, and the near atoms' places from the defect, with z rising through the oxide from interface 1 to 2. The barrier runs from the Fermi level to the oxide's conduction edge. The bands' shift fades towards a far electrode because the two are shorted. The barrier's shift follows that of the bands back to the nearer interface, and a positive one raises the electrode's effective work function. A peak is one in the density of Kohn–Sham states on the oxide's atoms near the defect, between −5 and +2.8 eV, and isn't a charge transition level. An orbital of both spins that lay wholly on those atoms would count as two states.", "the_site_in_the_clean_stack_in_r²SCAN": [{"atom": "O268", "bonds_angstrom": ["Hf 2.06", "Ti 2.09", "Ti 2.12", "Ti 2.21"], "bader_charge": -1.39}], "electron_barrier_of_the_clean_interface_eV": {"HSE06": 0.58, "LAK": 0.39, "r²SCAN": 0.41, "PBEsol": 0.34}, "shift_of_that_barrier_eV": {"HSE06": 0.37, "LAK": 0.31, "r²SCAN": 0.28, "PBEsol": 0.2}, "agreement_of_the_functionals": {"formation_energy": "the same sign in all, with a spread of 0.14 eV, or 39% of its mean size", "shift_of_the_barrier": "the same sign in all, with a spread of 0.17 eV, or 59% of its mean size"}, "relaxed_structure": {"r²SCAN": {"bonds_angstrom": {"N277": {"Hf252": 2.04, "Ti103": 2.05, "Ti100": 2.13, "Ti99": 2.18}}, "new_bonds_between_host_atoms_angstrom": {"O109–Hf178": 2.6, "Hf111–O229": 2.54, "O115–Hf126": 2.67, "Hf126–O179": 2.36, "Hf126–O216": 2.3, "O127–Hf263": 2.44, "O136–Hf239": 2.66, "Hf137–O235": 2.37, "Hf141–O157": 2.77, "Hf171–O172": 2.28, "O186–Hf225": 2.5, "Hf194–O211": 2.15, "O211–Hf239": 2.12, "Hf239–O253": 2.22}, "broken_bonds_angstrom": {"Hf108–O185": 3.27, "O110–Hf239": 3.58, "Hf126–O211": 3.67, "Hf132–O220": 3.18, "Hf171–O261": 3.34, "O211–Hf225": 3.78, "Hf225–O240": 3.28, "O229–Hf239": 3.27}, "largest_move_of_a_host_atom_angstrom": {"within 5 Å": 0.75, "beyond": 1.39}, "near_atoms_angstrom": {"N277": [0.0, 0.0, 0.0], "Hf252": [-1.65, 0.36, 1.15], "Ti103": [1.56, -0.5, -1.24], "Ti100": [-0.41, 1.6, -1.35], "Ti99": [-1.18, -1.22, -1.36], "O179": [-0.27, 0.77, 2.72], "Hf114": [0.91, 2.21, 1.71], "O255": [0.83, 2.85, -0.15], "N87": [1.27, 1.14, -2.45], "O265": [-2.15, 2.08, 0.03], "N83": [-1.68, 0.41, -2.49], "O177": [-2.92, -0.81, -0.05], "O155": [2.0, -2.3, -0.15], "N86": [0.43, -1.72, -2.5], "O188": [3.09, 0.53, -0.04], "O217": [-0.79, -3.26, 0.13], "O234": [2.36, 0.94, 2.39]}}}, "other_minima_without_the_electronic_search": {"r²SCAN": [{"eV_higher": 0.93, "bonded_to": "three Ti and two Hf"}, {"eV_higher": 1.8, "bonded_to": "three Ti and one Hf"}]}, "electrons": {"HSE06": {"oxide_edges_nearest_the_defect_in_the_clean_stack_eV": {"valence": -4.97, "conduction": 0.58}, "those_edges_as_the_layer_of_defects_shifts_them_eV": {"valence": -4.85, "conduction": 0.7}, "peaks_that_it_adds_in_that_gap": "none found", "bader_electrons_gained_by_the_electrode": -0.32, "bader_charges": {"N277": -1.81, "Hf252": 2.49, "Ti103": 1.9, "Ti100": 1.79, "Ti99": 1.71}, "their_changes_from_the_clean_stack": {"Hf252": -0.19, "Ti103": 0.01, "Ti100": 0.0, "Ti99": -0.08}, "shift_of_the_oxide's_bands_eV_by_distance_from_that_interface": {"4 Å": 0.13, "7 Å": 0.24, "10 Å": 0.45, "12 Å": 0.36, "15 Å": 0.19}}, "LAK": {"oxide_edges_nearest_the_defect_in_the_clean_stack_eV": {"valence": -4.19, "conduction": 0.39}, "those_edges_as_the_layer_of_defects_shifts_them_eV": {"valence": -4.1, "conduction": 0.49}, "peaks_that_it_adds_in_that_gap": "none found", "bader_electrons_gained_by_the_electrode": -0.34, "bader_charges": {"N277": -1.84, "Hf252": 2.51, "Ti103": 1.91, "Ti100": 1.82, "Ti99": 1.74}, "their_changes_from_the_clean_stack": {"Hf252": -0.17, "Ti103": 0.02, "Ti100": 0.01, "Ti99": -0.07}, "spin_on_the_near_atoms_muB": 0.0, "shift_of_the_oxide's_bands_eV_by_distance_from_that_interface": {"4 Å": 0.1, "7 Å": 0.19, "10 Å": 0.39, "12 Å": 0.31, "15 Å": 0.18}}, "r²SCAN": {"oxide_edges_nearest_the_defect_in_the_clean_stack_eV": {"valence": -4.04, "conduction": 0.41}, "those_edges_as_the_layer_of_defects_shifts_them_eV": {"valence": -3.96, "conduction": 0.49}, "peaks_that_it_adds_in_that_gap": "none found", "bader_electrons_gained_by_the_electrode": -0.28, "bader_charges": {"N277": -1.78, "Hf252": 2.45, "Ti103": 1.85, "Ti100": 1.76, "Ti99": 1.68}, "their_changes_from_the_clean_stack": {"Hf252": -0.18, "Ti103": 0.01, "Ti100": 0.01, "Ti99": -0.07}, "spin_on_the_near_atoms_muB": 0.0, "shift_of_the_oxide's_bands_eV_by_distance_from_that_interface": {"4 Å": 0.09, "7 Å": 0.16, "10 Å": 0.36, "12 Å": 0.28, "15 Å": 0.16}}, "PBEsol": {"oxide_edges_nearest_the_defect_in_the_clean_stack_eV": {"valence": -3.56, "conduction": 0.34}, "those_edges_as_the_layer_of_defects_shifts_them_eV": {"valence": -3.51, "conduction": 0.38}, "peaks_that_it_adds_in_that_gap": "none found", "bader_electrons_gained_by_the_electrode": -0.24, "bader_charges": {"N277": -1.67, "Hf252": 2.33, "Ti103": 1.76, "Ti100": 1.67, "Ti99": 1.59}, "their_changes_from_the_clean_stack": {"Hf252": -0.19, "Ti103": 0.01, "Ti100": 0.0, "Ti99": -0.07}, "spin_on_the_near_atoms_muB": 0.0, "shift_of_the_oxide's_bands_eV_by_distance_from_that_interface": {"4 Å": 0.06, "7 Å": 0.11, "10 Å": 0.27, "12 Å": 0.19, "15 Å": 0.1}}}, "run_times": ["search of the defect's forms with the learned potential PET-MAD (276 atoms): 283 s on 16 vCPUs (AMD EPYC).", "relaxation with r²SCAN, 6 runs (276 atoms): 134 to 682 s each on 16 vCPUs (AMD EPYC).", "single point with r²SCAN, 4 runs (276 atoms): 274 to 996 s each on 32 vCPUs (AMD EPYC, Intel Xeon).", "relaxations with a learned potential, and not DFT (276 atoms): 13 s on one shared H100.", "single point with HSE06, 3 runs (276 atoms): 87 to 1,919 s each on one H200.", "single point with LAK, 2 runs (276 atoms): 884 to 1,663 s each on 32 vCPUs (AMD EPYC).", "single point with PBEsol, 2 runs (276 atoms): 412 to 705 s each on 32 vCPUs (AMD EPYC)."]}